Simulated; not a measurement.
{"formula": "Ta4GaAlB2", "space_group": "P-6m2", "property": "Bader charges", "method": {"name": "r²SCAN, with Bader's analysis of the density", "program": "our DFT code", "known_error": "In our tests on over 100 crystals, our DFT code's and VASP's mean charges of an element differed by 0.01 e in the median, and by about 0.3 e at most, in perchlorates, where our DFT code's match a calculation with all the electrons."}, "notes": ["Sites are numbered by element in the order of the structure's list, and are given only where an element's atoms differ by 0.05 e or more.", "A Bader charge is not an oxidation state: in a salt it's usually smaller, and in an alloy it also counts how the atoms share the space.", "Our own script averages the atoms' charges, and gives any maximum of the density on a bond between two like atoms of a non-metal or metalloid to those atoms.", "Electrons between the atoms, as in an electride, count as an atom's unless the density has a maximum there.", "The values leave out spin–orbit coupling."], "values": {"mean_charges_e": {"Ta": 1.13, "Ga": -0.72, "Al": -0.24, "B": -1.78}, "charges_of_unlike_sites_e": {"Ta1": 1.0, "Ta2": 1.26}, "mean_basin_volumes_Å3": {"Ta": 14.8, "Ga": 19.2, "Al": 17.9, "B": 11.6}}, "structure": {"cell": {"a": 3.173, "c": 13.695}, "sites": [["Ta", "2g", 0, 0, 0.3395], ["Ta", "2h", "1/3", "2/3", 0.1559], ["Ga", "1a", 0, 0, 0], ["Al", "1d", "1/3", "2/3", 0.5], ["B", "2i", "2/3", "1/3", 0.2472]], "relaxed_in": "r²SCAN", "starting_structure": "a calculated one from the Open Quantum Materials Database"}, "ground_state": {"method": "r²SCAN", "program": "our DFT code", "energy_above_hull_meV_per_atom": 96, "magnetic_order": "none"}, "run_times": {"this_property": ["Our DFT code, r²SCAN single point with Bader charges (8 atoms, 1,024 k-points): 35 s on 4 vCPUs (AMD EPYC)."]}}